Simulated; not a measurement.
{"formula": "Sc2TaRu3", "space_group": "P4/mmm", "property": "Mössbauer parameters", "of": {"nucleus": "99Ru"}, "method": {"name": "r²SCAN", "program": "dft", "known_error": "In our tests its isomer shifts missed 11 measured ones by 0.06 mm/s on average, of a range of 1.9."}, "notes": ["The parameters are for atoms at rest. Velocities are for the γ ray of 89.4 keV. The coupling is eQVzz, for the excited level's tabulated quadrupole moment Q of +231 mb (Stone, IAEA, INDC(NDS)-0833, 2021). A site's number counts its element's sites in the structure's order.", "The isomer shift is against Ru metal, from the density at the nucleus by a straight line that is fitted to the measured shifts of 11 sites. Four of those are complex ions, which we calculated in salts of our own choice. We haven't compared this nucleus's calculated couplings with measured ones.", "Spin–orbit coupling is left out, which can move the gradients at and beside Ta. In our tests it moved some heavy elements' by next to nothing, and Bi's in Bi₂Se₃ by over half."], "structure": {"cell": {"a": 3.17, "c": 9.624}, "sites": [["Sc", "2g", 0, 0, 0.3371], ["Ta", "1a", 0, 0, 0], ["Ru", "1d", 0.5, 0.5, 0.5], ["Ru", "2h", 0.5, 0.5, 0.1561]], "relaxed_in": "r²SCAN", "starting_structure": "a calculated one from the Open Quantum Materials Database"}, "values": {"sites": {"Ru1": {"isomer_shift_mm_per_s": -0.09, "quadrupole_coupling_mm_per_s": 0.09, "Vzz_1e21_V_per_m2": 1.14, "asymmetry": 0, "Vzz_axis": "along c"}, "Ru2": {"isomer_shift_mm_per_s": -0.06, "quadrupole_coupling_mm_per_s": -0.13, "Vzz_1e21_V_per_m2": -1.72, "asymmetry": 0, "Vzz_axis": "along c (towards a neighbouring Ru)"}}, "mean_isomer_shift_mm_per_s": -0.07}, "ground_state": {"method": "r²SCAN", "program": "dft", "energy_above_hull_meV_per_atom": 20, "magnetic_order": "none"}, "notes_on_the_results": {"notes": ["By Löwdin's projections, Ru1's d orbitals hold 7.61 electrons, and dxy + dx²−y² − (dxz + dyz)/2 − dz² is +0.03, with z along the axis of Vzz; Ru2's d orbitals hold 7.43 electrons, and dxy + dx²−y² − (dxz + dyz)/2 − dz² is −0.03, with z along the axis of Vzz. These counts move charge from anions to cations, so they compare only between sites with like neighbours, and to about 0.03 electron. A positive imbalance makes Vzz more positive, but uneven p orbitals, which aren't counted, often outweigh it.", "The remaining notes are on the crystal's structure and ground state.", "The crystal lies 20 meV per atom above another structure of this formula, one built by analogy with a form of Sc₂VRu₃, in space group Cmmm."]}, "run_times": {"this_property": ["r²SCAN single point with electric field gradients (6 atoms, 3,888 k-points): 14 s on 16 vCPUs (Intel Xeon).", "r²SCAN single point with electric field gradients (6 atoms, 1,960 k-points): 30 s on 4 vCPUs (Intel Xeon).", "r²SCAN single point (6 atoms, 968 k-points): 25 s on 4 vCPUs (Intel Xeon).", "Together these used 7.4 vCPU-minutes."]}}